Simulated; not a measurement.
{"material": "amorphous Al₄₉Zn₄₀Si₁₁ oxide", "family": "silicate glasses and oxynitrides", "design": {"base": "Al", "second": "Zn", "second_percent": 40, "third": "Si", "third_percent": 11, "fourth": null, "fourth_percent": 0, "nitrogen": 0}, "nominal_atomic_percent": {"Al": 20.81, "O": 57.54, "Si": 4.67, "Zn": 16.99}, "method": "One cell of this glass, which learned potentials quenched from the melt and DFT then relaxed. One cell's values scatter about the glass's. Springs kept the hot anions from pairing. So fast a quench leaves more disorder than a real glass has, and the composition may really crystallise or unmix. VASP then calculated the cells in r²SCAN+rVV10 at one k-point, without spin. A cell counts as relaxed if no force is over 0.15 eV/Å. A learned potential proposes how the ions follow a strain or a field, and directions in which it slides are pinned. That can leave one cell's modulus a fifth too high. The moduli are Voigt's averages, an upper bound. Neighbours are counted within 1.32 times the cation's usual distance to its three nearest anions, and their means are over the cations. The mean bond length averages each kind of bond's median. The formation energy is from the elements' crystals and molecules, whose runs had their own cutoff and k-meshes, with no correction. The electrons' responses are plain r²SCAN's. The spectrum is of independent electrons on a finer mesh, with the empty bands raised by HSE06's shift. Tauc's line is fitted where α is 30,000 to 200,000 per cm, and no gap is given where it ends well below the cells' lowest transitions. The index is at 633 nm, from ε∞ in a finite field, with that spectrum's dispersion.", "check_against_measurements": {"summary": "Against measurements on dense films and bulk glasses of oxides and oxynitrides, this method's mean error, and its root-mean-square error in a change, were: density 1% low and 5% (45 cases); Young's modulus 18% low and 21% (29 cases); index 1% high and 3% (34 cases); dielectric constant κ 3% low and 37% (76 cases); Tauc gap 13% low and 23% (31 cases, and 1 with no value). Over amorphous materials of all sorts, they were 1% high and 2% for 50 bond lengths, and 1% high and 13% for 53 coordination numbers. No formation energy or thermal conductivity was compared.", "properties": {"density": {"bar": "met", "least_change_taken_as_resolved": "12%"}, "Young's modulus": {"bar": "missed, with an error in a change of 21% (23% among films), against a bar of 11% and 64% for predicting no change", "least_change_taken_as_resolved": "26%"}, "refractive index": {"bar": "missed, with an error in a change of 4.1% among films, against a bar of 3.5% and 19% for predicting no change", "least_change_taken_as_resolved": "7%"}, "dielectric constant κ": {"bar": "missed, with an error in a change of 37% (45% among films), against a bar of 15% and 90% for predicting no change", "least_change_taken_as_resolved": "57%"}, "Tauc gap": {"bar": "missed, with an error in a change of 23%, against a bar of 9% and 39% for predicting no change", "least_change_taken_as_resolved": "26%"}, "mean bond length": {"bar": "missed, with an error in a change of 2.7% among films, against a bar of 2% and 22% for predicting no change", "least_change_taken_as_resolved": "4%"}, "mean coordination number": {"bar": "missed, with an error in a change of 13% (15% among films), against a bar of 10% and 69% for predicting no change", "least_change_taken_as_resolved": "17%"}}}, "atoms_in_the_cell": {"Al": 22, "O": 58, "Si": 4, "Zn": 17}, "density_g_per_cm3": 3.901, "youngs_modulus_gpa": 109.655, "mean_coordination": 4.326, "mean_bond_length_angstrom": 1.867, "formation_energy_ev_per_atom": -2.634, "static_dielectric_constant": 9.255, "refractive_index": 1.743, "bulk_modulus_gpa": 70.184, "shear_modulus_gpa": 44.23, "electronic_dielectric_constant": 2.976, "hse06_gap_between_levels_at_gamma_ev": 4.212, "failures": [], "structure_from_the_learned_potential": {"cubic_cell_side_angstrom": 10.548, "positions_angstrom": {"Al": [[5.991, 1.496, 2.608], [4.035, 5.526, 9.187], [1.478, 10.181, 1.473], [8.469, 9.177, 5.575], [8.214, 5.95, 5.521], [9.035, 3.444, 5.021], [3.89, 8.74, 4.062], [1.278, 7.1, 4.473], [0.019, 4.373, 7.523], [8.029, 5.952, 0.79], [5.891, 9.815, 7.561], [10.17, 1.236, 6.757], [8.705, 9.767, 8.637], [0.674, 2.601, 2.113], [3.792, 6.119, 4.313], [1.771, 9.903, 5.993], [8.148, 3.052, 1.404], [7.691, 3.793, 9.04], [4.422, 8.129, 9.25], [2.532, 3.249, 9.959], [6.884, 6.803, 8.606], [6.089, 7.519, 5.976]], "O": [[4.377, 5.799, 2.603], [7.727, 1.697, 2.454], [2.227, 5.775, 5.199], [1.681, 2.416, 0.619], [10.095, 2.765, 3.771], [3.348, 2.313, 8.76], [0.506, 0.808, 2.335], [7.005, 6.928, 4.492], [7.191, 0.253, 8.345], [7.592, 4.377, 4.709], [4.732, 9.848, 8.951], [9.583, 6.797, 0.786], [0.077, 6.703, 3.284], [5.35, 0.841, 4.085], [8.664, 10.285, 10.415], [7.14, 7.415, 1.352], [0.855, 2.984, 6.663], [6.53, 3.42, 7.791], [9.327, 3.55, 8.507], [0.754, 0.655, 5.496], [1.488, 6.17, 1.023], [6.754, 9.192, 6.054], [1.795, 10.344, 10.248], [0.033, 1.007, 8.563], [10.446, 8.942, 8.853], [3.378, 2.162, 5.401], [8.505, 9.618, 3.871], [0.594, 8.684, 1.558], [4.498, 7.51, 5.221], [9.604, 4.838, 6.025], [3.39, 10.066, 5.178], [4.749, 4.69, 4.85], [2.052, 10.083, 7.728], [3.851, 4.836, 7.58], [6.91, 6.112, 6.907], [9.263, 10.111, 6.872], [3.02, 7.024, 8.89], [3.559, 4.55, 10.527], [2.026, 3.487, 3.048], [8.734, 2.03, 6.057], [2.673, 7.635, 3.526], [9.044, 7.531, 5.912], [5.224, 8.894, 2.897], [5.218, 0.752, 6.709], [7.402, 2.674, 10.385], [5.397, 6.532, 9.712], [0.591, 6.104, 7.847], [4.374, 8.48, 0.499], [3.13, 10.159, 2.152], [7.941, 8.156, 8.918], [7.598, 4.666, 1.835], [1.194, 8.279, 5.792], [9.849, 3.155, 1.096], [1.252, 4.092, 9.063], [5.572, 0.36, 1.219], [5.492, 7.969, 7.727], [7.701, 5.489, 9.635], [5.272, 3.053, 2.521]], "Si": [[4.558, 9.667, 1.587], [4.386, 0.873, 5.341], [0.357, 7.112, 1.748], [0.918, 10.194, 8.905]], "Zn": [[8.615, 8.501, 0.371], [2.459, 6.268, 7.047], [3.847, 3.252, 3.745], [7.08, 1.756, 7.037], [2.813, 3.145, 7.123], [2.799, 4.908, 1.784], [1.259, 2.508, 4.769], [9.31, 0.682, 3.175], [3.412, 0.536, 9.052], [5.234, 6.866, 1.298], [7.013, 0.765, 10.318], [5.618, 4.484, 6.527], [10.46, 2.64, 9.866], [1.199, 6.022, 9.693], [10.371, 7.752, 7.245], [6.236, 4.633, 3.324], [7.256, 8.29, 3.155]]}}, "structure_relaxed_by_dft": {"cubic_cell_side_angstrom": 10.533, "positions_angstrom": {"Al": [[5.975, 1.5, 2.596], [4.034, 5.522, 9.163], [1.482, 10.175, 1.476], [8.476, 9.168, 5.563], [8.198, 5.936, 5.51], [9.024, 3.437, 5.004], [3.87, 8.727, 4.039], [1.256, 7.076, 4.479], [0.01, 4.358, 7.515], [8.013, 5.95, 0.791], [5.909, 9.8, 7.557], [10.177, 1.241, 6.743], [8.714, 9.77, 8.625], [0.666, 2.604, 2.112], [3.773, 6.108, 4.309], [1.779, 9.873, 5.993], [8.132, 3.052, 1.406], [7.662, 3.79, 9.03], [4.415, 8.125, 9.238], [2.528, 3.24, 9.939], [6.877, 6.801, 8.593], [6.077, 7.511, 5.964]], "O": [[4.363, 5.793, 2.602], [7.711, 1.697, 2.453], [2.213, 5.751, 5.193], [1.695, 2.422, 0.635], [10.08, 2.766, 3.75], [3.343, 2.312, 8.737], [0.506, 0.812, 2.333], [6.984, 6.903, 4.481], [7.207, 0.264, 8.325], [7.569, 4.36, 4.714], [4.778, 9.84, 8.972], [9.564, 6.797, 0.783], [0.055, 6.697, 3.284], [5.347, 0.848, 4.078], [8.666, 10.289, 10.401], [7.124, 7.411, 1.342], [0.836, 2.956, 6.657], [6.507, 3.411, 7.778], [9.293, 3.538, 8.489], [0.767, 0.639, 5.483], [1.475, 6.152, 1.03], [6.768, 9.174, 6.054], [1.815, 10.333, 10.245], [0.04, 1.0, 8.554], [10.442, 8.926, 8.859], [3.373, 2.155, 5.396], [8.499, 9.603, 3.861], [0.598, 8.68, 1.559], [4.49, 7.502, 5.203], [9.59, 4.829, 6.014], [3.385, 10.046, 5.168], [4.733, 4.682, 4.841], [2.073, 10.07, 7.722], [3.838, 4.841, 7.557], [6.908, 6.109, 6.898], [9.274, 10.09, 6.864], [3.01, 7.02, 8.876], [3.548, 4.552, 10.503], [2.015, 3.478, 3.058], [8.735, 2.018, 6.035], [2.65, 7.614, 3.527], [9.038, 7.515, 5.882], [5.22, 8.879, 2.894], [5.214, 0.737, 6.704], [7.368, 2.681, 10.379], [5.391, 6.533, 9.693], [0.572, 6.088, 7.843], [4.352, 8.464, 0.5], [3.126, 10.138, 2.178], [7.929, 8.162, 8.894], [7.596, 4.666, 1.846], [1.205, 8.246, 5.81], [9.831, 3.159, 1.085], [1.244, 4.073, 9.044], [5.564, 0.363, 1.213], [5.477, 7.962, 7.708], [7.686, 5.488, 9.622], [5.256, 3.059, 2.499]], "Si": [[4.552, 9.654, 1.585], [4.38, 0.863, 5.336], [0.352, 7.109, 1.749], [0.936, 10.177, 8.902]], "Zn": [[8.608, 8.501, 0.365], [2.443, 6.286, 7.034], [3.837, 3.245, 3.74], [7.085, 1.758, 7.017], [2.804, 3.149, 7.103], [2.796, 4.891, 1.777], [1.261, 2.491, 4.757], [9.295, 0.678, 3.162], [3.454, 0.541, 9.041], [5.221, 6.85, 1.294], [6.999, 0.766, 10.297], [5.611, 4.473, 6.507], [10.439, 2.629, 9.849], [1.193, 6.009, 9.682], [10.327, 7.731, 7.26], [6.219, 4.64, 3.324], [7.238, 8.275, 3.151]]}}, "run_times": ["melt and quench on the learned potential PET-MAD-S 1.6 (with VASP's single points, to correct its pressure), 6 runs (97 to 103 atoms): 1,579 to 5,107 s each on 16 vCPUs (AMD EPYC, Intel Xeon).", "r²SCAN+rVV10 relaxation in VASP, 6 runs (97 to 103 atoms): 824 to 1,642 s each on 16 vCPUs (AMD EPYC).", "r²SCAN response to a field in VASP, 4 runs (97 to 101 atoms): 659 to 2,387 s each on 16 vCPUs (AMD EPYC, Intel Xeon).", "r²SCAN+rVV10 force constants in VASP, 4 runs (97 to 101 atoms): 843 to 1,770 s each on 16 vCPUs (AMD EPYC, Intel Xeon).", "r²SCAN+rVV10 elastic constants in VASP, 6 runs (97 to 103 atoms): 1,643 to 2,193 s each on 16 vCPUs (AMD EPYC, Intel Xeon).", "HSE06 levels in VASP, 4 runs (97 to 101 atoms): 109 to 265 s each on 16 vCPUs (AMD EPYC, Intel Xeon).", "r²SCAN optical spectrum in VASP, 4 runs (97 to 101 atoms): 1,054 to 1,271 s each on 16 vCPUs (AMD EPYC)."]}